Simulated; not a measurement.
{"formula": "Ca2La3Sb3O14", "space_group": "R-3m", "property": "electric field gradients and quadrupole couplings", "method": {"name": "r²SCAN", "program": "dft", "known_error": "In our tests on 74 crystals, 83 quadrupole couplings of various elements lay typically 10% from the measured ones, and within 25% four times in five, though small ones can be far off."}, "notes": ["The gradients are for atoms at rest. Vzz is the tensor's principal value of largest size. A coupling is the size of eQVzz/h, for the isotope's tabulated quadrupole moment Q (Stone, IAEA, INDC(NDS)-0833, 2021). A site's number counts its element's sites in the structure's order.", "Spin–orbit coupling is left out, which can move the gradients at and beside Sb. In our tests it moved some heavy elements' by next to nothing, and Bi's in Bi₂Se₃ by over half.", "The remaining notes are on the crystal's structure and ground state.", "The gap in r²SCAN is typically 20 to 30% too narrow, by our tests."], "values": {"sites": {"Ca1": {"Vzz_1e21_V_per_m2": -7.1, "asymmetry": 0.0, "isotope": "43Ca", "quadrupole_coupling_size_MHz": 7.01, "highest_NQR_line_MHz": 1.5}, "Ca2": {"Vzz_1e21_V_per_m2": 3.1, "asymmetry": 0.0, "isotope": "43Ca", "quadrupole_coupling_size_MHz": 3.06, "highest_NQR_line_MHz": 0.656}, "La": {"Vzz_1e21_V_per_m2": -17.0, "asymmetry": 0.74, "isotope": "139La", "quadrupole_coupling_size_MHz": 84.7, "highest_NQR_line_MHz": 17.1}, "Sb": {"Vzz_1e21_V_per_m2": -14.9, "asymmetry": 0.08, "Vzz_axis": "along c (towards a neighbouring O)", "isotope": "121Sb", "quadrupole_coupling_size_MHz": 196, "highest_NQR_line_MHz": 58.7}, "O1": {"Vzz_1e21_V_per_m2": 0.27, "asymmetry": 0.0, "isotope": "17O", "quadrupole_coupling_size_MHz": 0.168, "highest_NQR_line_MHz": 0.05}, "O2": {"Vzz_1e21_V_per_m2": 9.73, "asymmetry": 0.68, "isotope": "17O", "quadrupole_coupling_size_MHz": 6.02, "highest_NQR_line_MHz": 1.68}, "O3": {"Vzz_1e21_V_per_m2": 9.07, "asymmetry": 0.06, "isotope": "17O", "quadrupole_coupling_size_MHz": 5.62, "highest_NQR_line_MHz": 1.68}}}, "structure": {"cell": {"a": 7.602, "c": 18.312}, "sites": [["Ca", "3a", 0, 0, 0], ["Ca", "3b", 0, 0, 0.5], ["La", "9d", 0.5, 0, 0.5], ["Sb", "9e", 0.5, 0, 0], ["O", "6c", 0, 0, 0.1214], ["O", "18h", 0.1328, 0.8672, 0.6814], ["O", "18h", 0.1532, 0.8468, 0.4393]], "relaxed_in": "r²SCAN", "starting_structure": "a guess, made by putting other elements into another crystal's structure, and relaxing or resizing it with learned potentials"}, "ground_state": {"method": "r²SCAN", "program": "dft", "energy_above_hull_meV_per_atom": 0, "magnetic_order": "none"}, "notes_on_the_results": {"notes": ["Among the atoms of Sb, Vzz lies along 3 different directions.", "By Löwdin's projections, Sb's p orbital along the axis of Vzz holds 0.59 electrons, and the two across it 0.59 each on average. These counts move charge from anions to cations, so they compare only between sites with like neighbours, and to about 0.03 electron. In our tests an imbalance of under 0.2 electron followed the gradient poorly."]}, "run_times": {"this_property": ["r²SCAN single point with electric field gradients (22 atoms, 5×5×5 k-mesh): 12 s on 4 vCPUs (AMD EPYC).", "r²SCAN single point (22 atoms, 5×5×5 k-mesh): 20 s on 4 vCPUs (AMD EPYC).", "Together these used 2.1 vCPU-minutes."]}}